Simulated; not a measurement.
{"material": "amorphous Fe₆₂B₂₀Mo₁₀W₈", "nominal_atomic_percent": {"B": 20.0, "Fe": 62.0, "Mo": 10.0, "W": 8.0}, "how_its_cells_were_made": "The learned potential PET-OMat-S 1.0 cooled 4 melts of about 100 atoms (starting temperature 3500 to 3800 K) at 97 to 110 K/ps, with its pressure corrected to DFT's, to 45% of their starting temperature, and then to 300 K in a few ps. VASP, in r²SCAN at one k-point, with collinear spin from a ferromagnetic start, then relaxed each glass's atoms and volume at 0 K. So fast a quench leaves more disorder than a real glass has, and the composition may really crystallise or unmix.", "cell": "Number 3 of 3. One cell's values scatter about the glass's.", "atoms_in_the_cell": {"B": 20, "Fe": 62, "Mo": 10, "W": 8}, "structure": {"method": "A learned potential's quench, relaxed in r²SCAN by VASP.", "cubic_cell_side_angstrom": 10.399, "positions_angstrom": {"B": [[4.13, 8.31, 3.63], [3.34, 5.31, 7.72], [2.27, 3.22, 5.33], [3.82, 1.59, 2.01], [3.75, 2.36, 4.99], [8.94, 4.79, 10.16], [9.24, 1.42, 4.07], [3.68, 2.4, 9.31], [6.92, 2.21, 2.27], [5.11, 8.87, 9.63], [7.89, 5.56, 2.51], [1.02, 6.37, 2.95], [9.6, 7.61, 5.25], [4.9, 5.4, 3.65], [9.15, 7.4, 8.91], [3.4, 6.97, 0.97], [8.96, 2.4, 7.2], [6.44, 10.07, 9.37], [8.62, 1.6, 2.34], [0.69, 10.07, 9.88]], "Fe": [[2.7, 6.17, 9.6], [8.36, 9.7, 2.19], [4.36, 0.51, 10.28], [3.72, 0.13, 3.67], [0.09, 3.35, 10.39], [5.52, 1.69, 8.61], [5.93, 9.24, 3.72], [2.01, 8.66, 3.28], [0.46, 0.2, 3.52], [1.47, 4.57, 3.88], [8.27, 3.55, 1.29], [2.66, 2.79, 0.79], [1.88, 5.01, 1.35], [8.19, 5.73, 8.48], [3.2, 6.53, 3.08], [4.31, 5.1, 1.21], [7.89, 1.74, 5.63], [2.24, 0.92, 5.61], [1.28, 9.96, 7.75], [6.63, 9.06, 6.05], [7.84, 7.58, 3.69], [4.11, 8.76, 1.61], [5.25, 2.09, 3.49], [5.38, 3.79, 5.1], [0.31, 5.78, 9.64], [3.71, 3.18, 7.03], [9.79, 1.2, 8.75], [5.11, 9.83, 7.79], [4.61, 4.31, 9.2], [5.61, 0.36, 1.9], [10.06, 1.1, 0.79], [9.94, 3.97, 8.12], [2.2, 2.02, 3.44], [8.12, 3.27, 3.79], [6.5, 8.93, 0.78], [3.65, 3.81, 3.12], [7.76, 6.89, 6.14], [10.14, 7.98, 3.23], [8.73, 9.59, 4.77], [0.04, 2.9, 5.21], [5.36, 7.09, 4.98], [3.3, 0.81, 7.86], [6.95, 5.41, 4.48], [7.21, 0.74, 3.71], [2.13, 3.94, 9.03], [10.0, 6.41, 7.03], [6.2, 4.22, 2.54], [1.2, 2.26, 7.38], [0.1, 9.18, 1.31], [5.09, 6.88, 10.18], [10.04, 0.73, 6.17], [6.48, 2.92, 6.97], [9.93, 5.34, 1.83], [0.88, 9.04, 5.45], [8.32, 4.29, 6.26], [1.31, 4.69, 6.64], [7.59, 0.5, 7.71], [0.56, 8.07, 9.36], [1.4, 7.34, 1.15], [1.77, 1.36, 9.57], [6.77, 5.23, 0.14], [1.32, 6.81, 4.95]], "Mo": [[5.37, 2.78, 0.71], [9.34, 8.88, 7.21], [5.25, 0.92, 5.85], [5.92, 6.84, 2.28], [8.52, 7.05, 0.66], [6.95, 7.97, 8.56], [0.14, 2.85, 2.53], [2.88, 8.91, 9.64], [7.65, 3.2, 9.06], [7.43, 1.19, 0.28]], "W": [[1.92, 7.21, 7.36], [8.77, 9.48, 9.82], [9.57, 5.49, 4.35], [5.92, 5.34, 7.28], [3.56, 8.9, 5.72], [3.49, 5.48, 5.51], [4.45, 7.43, 7.73], [2.16, 0.13, 1.4]]}}, "density": {"method": "The volume that VASP's r²SCAN gave after the learned potential's quench.", "known_error": "Against 31 measured amorphous metals it was 3% high on average, and its root-mean-square error in a change was 9%.", "g_per_cm3": 9.02}}